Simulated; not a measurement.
{"formula": "AgAuTe", "space_group": "C2/m", "property": "electric field gradients and quadrupole couplings", "method": {"name": "r²SCAN+rVV10", "program": "dft", "known_error": "These runs use's own PAW data, which differ from the ground state's."}, "notes": ["The gradients are for atoms at rest. Vzz is the tensor's principal value of largest size. A coupling is the size of eQVzz/h, for the isotope's tabulated quadrupole moment Q (Stone, IAEA, INDC(NDS)-0833, 2021).", "Spin–orbit coupling is left out, which can move the gradients at and beside Au and Te. In our tests it moved some heavy elements' by next to nothing, and Bi's in Bi₂Se₃ by over half."], "caution": "Some of these results are doubtful; see the notes after them.", "values": {"sites": {"Ag": {"Vzz_1e21_V_per_m2": 5.96, "asymmetry": 0.7}, "Au": {"Vzz_1e21_V_per_m2": -32.3, "asymmetry": 0.3, "Vzz_axis": "towards a neighbouring Te", "isotope": "197Au", "quadrupole_coupling_size_MHz": 428, "highest_NQR_line_MHz": 217}, "Te": {"Vzz_1e21_V_per_m2": -15.4, "asymmetry": 0.57}}}, "structure": {"cell": {"a": 7.625, "b": 6.922, "c": 5.579, "beta": 99.86}, "sites": [["Ag", "4i", 0.0503, 0, 0.2596], ["Au", "4e", 0.25, 0.25, 0], ["Te", "4i", 0.3185, 0, 0.6746]], "relaxed_in": "r²SCAN+rVV10", "starting_structure": "a calculated one from the Alexandria database"}, "ground_state": {"method": "r²SCAN+rVV10", "program": "dft", "energy_above_hull_meV_per_atom": 21, "magnetic_order": "none"}, "notes_on_the_results": {"notes": ["By Löwdin's projections in the DFT code, Au's d orbitals hold 9.74 electrons, and dxy + dx²−y² − (dxz + dyz)/2 − dz² is +0.16, with z along the axis of Vzz. These counts move charge from anions to cations, so they compare only between sites with like neighbours, and to about 0.03 electron. A positive imbalance makes Vzz more positive, but uneven p orbitals, which aren't counted, often outweigh it.", "The gradient at Au is less sure than the known error says. Those of linear gold(I) were 11 to 38% too small, and those of square-planar gold(III) up to 1.9 mm/s off, most of all where the measured one is near zero.", "At Ag and Te, a coarser mesh of k-points may change the gradient by up to a quarter, or by 0.04 × 10²¹ V/m² where it is small.", "The remaining notes are on the crystal's structure and ground state.", "The crystal's relaxation began in space group P2_1/c with 12 atoms in the primitive cell, and ended within 0.03 Å of the higher symmetry of space group C2/m."]}, "run_times": {"this_property": ["r²SCAN+rVV10 single point with electric field gradients (6 atoms, 2,890 k-points): 38 s on 16 vCPUs (Intel Xeon).", "r²SCAN+rVV10 single point with electric field gradients on a coarser k-mesh as a check (6 atoms, 1,352 k-points): 1.9 min on 4 vCPUs (Intel Xeon).", "r²SCAN+rVV10 single point (6 atoms, 648 k-points): 17 s on 16 vCPUs (AMD EPYC).", "Together these used 22 vCPU-minutes."]}}